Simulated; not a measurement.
{"formula": "La2O2(CN2)", "space_group": "P-3m1", "property": "phonon spectrum", "method": {"name": "harmonic phonons by finite displacements in r²SCAN", "program": "The DFT code for the forces and phonopy 4.13 for the interpolation, with our own scripts for the force constants and sums", "known_error": "In our tests of r²SCAN on insulators without moments, the highest optical frequency at Γ, without any longitudinal shift, was typically 1.3% from the measured one (91 crystals) and the entropy at 298 K 1.2% (62), with nine in ten within about 6 and 4%, but one soft polar mode was 30% too low."}, "notes": ["The force constants are from frozen waves at 8 distinct wavevectors, on a superlattice that is at least 13 Å across.", "The LO–TO splitting is from Born charges and ε∞ found by perturbation theory with r²SCAN.", "The optical frequencies at Γ are without the shift of the longitudinal modes.", "The sums over the modes are given whether or not the crystal survives to each temperature, and leave out anharmonicity and thermal expansion.", "An instability between the calculated wavevectors could be missed, as could a weak one to a uniform strain.", "The Debye temperature is that of a Debye spectrum with the same mean frequency, and can lie far from the usual one, which rests on the sound waves.", "The dispersion's lines are in the reciprocal axes of the conventional cell, and run from Γ up to the wave that doubles the primitive cell. A point with * is interpolated, which is least sure for the lowest branches, and can make a real mode imaginary. At ζ = 0 the longitudinal modes have their shift for that direction.", "The remaining notes are on the crystal's structure and ground state.", "The gap in r²SCAN is typically 20 to 30% too narrow, by our tests."], "caution": "Some of these results are doubtful; see the notes after them.", "values": {"has_imaginary_modes": null, "highest_frequency_cm-1": 2190, "optical_frequencies_at_gamma_cm-1": [89, 89, 187, 187, 196, 203, 203, 215, 319, 319, 374, 374, 393, 420, 649, 649, 1310, 2095], "highest_longitudinal_frequency_at_gamma_cm-1": 2190, "frequencies_at_zone_boundary_cm-1": {"A": [13, 13, 87, 87, 95, 147, 185, 185, 205, 205, 292, 320, 320, 373, 373, 393, 532, 649, 649, 1310, 2190], "L": [94, 98, 124, 129, 181, 187, 190, 202, 206, 214, 228, 278, 313, 338, 377, 470, 499, 651, 659, 1309, 2030], "M": [95, 111, 123, 127, 174, 189, 192, 199, 210, 212, 220, 278, 320, 330, 377, 462, 507, 651, 659, 1309, 2029]}, "dispersion_cm-1": {"(ζ, 0, 0)": {"ζ = 0": [0, 0, 0, 89, 89, 187, 196, 203, 203, 215, 227, 319, 374, 374, 393, 420, 491, 649, 656, 1310, 2095], "ζ = 1/8*": [20, 35, 66, 95, 111, 187, 190, 203, 205, 216, 224, 316, 353, 374, 384, 440, 493, 649, 656, 1310, 2083], "ζ = 1/4*": [57, 65, 108, 122, 150, 177, 188, 202, 208, 212, 216, 305, 327, 364, 375, 460, 497, 650, 657, 1309, 2058], "ζ = 3/8*": [87, 91, 119, 138, 174, 181, 189, 198, 208, 211, 217, 288, 317, 344, 376, 464, 504, 651, 658, 1309, 2037], "ζ = 1/2": [95, 111, 123, 127, 174, 189, 192, 199, 210, 212, 220, 278, 320, 330, 377, 462, 507, 651, 659, 1309, 2029]}, "(ζ, ζ, 0)": {"ζ = 0": [0, 0, 0, 89, 89, 187, 196, 203, 203, 215, 227, 319, 374, 374, 393, 420, 491, 649, 656, 1310, 2095], "ζ = 1/6": [67, 80, 116, 133, 157, 174, 189, 201, 208, 210, 214, 293, 321, 356, 378, 475, 490, 651, 657, 1309, 2050], "ζ = 1/4*": [98, 116, 124, 154, 178, 182, 191, 193, 198, 213, 220, 274, 306, 331, 389, 483, 488, 653, 657, 1309, 2029], "ζ = 1/3": [114, 114, 134, 170, 182, 182, 189, 189, 200, 218, 218, 271, 309, 309, 399, 484, 484, 655, 655, 1309, 2023], "ζ = 1/2": [95, 111, 123, 127, 174, 189, 192, 199, 210, 212, 220, 278, 320, 330, 377, 462, 507, 651, 659, 1309, 2029]}, "(0, 0, ζ)": {"ζ = 0": [0, 0, 0, 89, 89, 187, 187, 196, 203, 203, 277, 319, 319, 374, 374, 393, 533, 649, 649, 1310, 2190], "ζ = 1/8*": [5, 5, 29, 89, 89, 187, 187, 190, 204, 204, 279, 319, 319, 374, 374, 393, 533, 649, 649, 1310, 2190], "ζ = 1/4*": [9, 9, 57, 88, 88, 175, 186, 186, 204, 204, 285, 320, 320, 374, 374, 393, 533, 649, 649, 1310, 2190], "ζ = 3/8*": [12, 12, 82, 88, 88, 157, 186, 186, 204, 204, 290, 320, 320, 373, 373, 393, 532, 649, 649, 1310, 2190], "ζ = 1/2": [13, 13, 87, 87, 95, 147, 185, 185, 205, 205, 292, 320, 320, 373, 373, 393, 532, 649, 649, 1310, 2190]}}, "density_of_states": {"bin_width_cm-1": 200, "percent_of_modes": [38, 33, 9, 10, 0, 0, 5, 0, 0, 0, 5]}, "mean_frequency_cm-1": 417, "mean_frequency_by_element_cm-1": {"La": 142, "C": 840, "O": 364, "N": 532}, "debye_temperature_of_the_mean_frequency_K": 799, "widest_gap_cm-1": 713, "branch_groups": [{"branches": 17, "range_cm-1": [0, 533], "kinetic_energy_percent": {"La": 35, "O": 35, "N": 24}}, {"branches": 2, "range_cm-1": [649, 659], "kinetic_energy_percent": {"C": 66, "N": 33}}, {"branches": 1, "range_cm-1": [1308, 1310], "kinetic_energy_percent": {"N": 100}}, {"branches": 1, "range_cm-1": [2023, 2190], "kinetic_energy_percent": {"C": 71, "N": 29}}], "zero_point_energy_meV_per_atom": 77.5, "vibrational_free_energy_meV_per_atom": {"50 K": 77, "100 K": 75, "200 K": 64, "298 K": 46, "600 K": -47, "1000 K": -224}, "vibrational_entropy_J_per_K_mol_atoms": {"50 K": 1.6, "100 K": 5.9, "200 K": 14.8, "298 K": 21.8, "600 K": 36.3, "1000 K": 48.1}, "isochoric_heat_capacity_J_per_K_mol_atoms": {"50 K": 3.5, "100 K": 9.5, "200 K": 16.0, "298 K": 18.9, "600 K": 22.2, "1000 K": 23.6}, "isochoric_specific_heat_at_298_K_J_per_g_K": 0.379, "mean_on_site_force_constant_N_per_m": {"La": 201, "C": 847, "O": 134, "N": 470}, "rms_displacement_along_one_axis_at_298_K_Å": null, "rms_displacement_along_one_axis_at_0_K_Å": null, "rms_displacement_by_axis_at_298_K_Å": null}, "structure": {"cell": {"a": 3.999, "c": 8.404}, "sites": [["La", "2d", "1/3", "2/3", 0.3173], ["C", "1a", 0, 0, 0], ["O", "2d", "1/3", "2/3", 0.6034], ["N", "2c", 0, 0, 0.1462]], "relaxed_in": "r²SCAN", "starting_structure": "a calculated one, made by putting other elements into a structure from the Materials Project or the Crystallography Open Database and relaxing it with the learned potential PET-OMat"}, "ground_state": {"method": "r²SCAN", "program": "dft", "energy_above_hull_meV_per_atom": 0, "magnetic_order": "none"}, "notes_on_the_results": {"notes": ["The zone's boundary is listed only where a wave doubles the cell. The softest mode there has 81% of its kinetic energy on La, and moves the atoms mostly perpendicular to c.", "A mode at Γ or on the zone's boundary is too soft, beside the calculation's noise, to be sure of its frequency or that it's real, so the displacements are unsettled and may be far off, and the sums at 50 to 200 K are less sure than the rest."]}, "run_times": {"this_property": ["r²SCAN single point, 29 runs: from 7 s (7 atoms, 144 k-points) to 24 s (14 atoms, 72 k-points) on 4 vCPUs (AMD EPYC), summing to 9.4 min.", "r²SCAN single point, 21 runs: from 12 s (21 atoms, 48 k-points) to 27 s (42 atoms, 24 k-points) on 16 vCPUs (AMD EPYC), summing to 6.6 min.", "r²SCAN DFPT permittivity and Born charges with their ground state (7 atoms, 108 k-points, further k-points of its own for the field's response): 12 s on 4 vCPUs (AMD EPYC).", "phonopy, phonon spectrum and thermal properties from given force constants (7 atoms): 3 s on 4 vCPUs (AMD EPYC).", "phonopy, phonon density of states from given force constants (7 atoms): 2 s on 4 vCPUs (AMD EPYC).", "phonopy, phonon dispersion from given force constants (7 atoms): 1 s on 4 vCPUs (AMD EPYC).", "Together these used 2.4 vCPU-hours."]}}